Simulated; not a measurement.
{"formula": "Ca12Al14O33", "space_group": "I-4", "property": "refractive index and optical absorption", "method": {"name": "r²SCAN by independent particles, moved to HSE06's gap, without excitons, local fields, phonons or spin–orbit coupling", "program": "dft", "known_error": "In our tests on 54 crystals with direct gaps over 1.2 eV, it missed the refractive index measured below the gap by 3% on average, while Abbe numbers were about a quarter too high, and absorption near the edge was often only half the measured."}, "notes": ["The onsets share the error of HSE06's gap. In our tests on 150 semiconductors to which it gave 1 to 4 eV, HSE06 missed the measured gap by 0.3 eV on average, and was up to about 1 eV too narrow in ionic ones.", "The remaining notes are on the crystal's structure and ground state.", "The gap in r²SCAN is typically 20 to 30% too narrow, by our tests."], "values": {"refractive_index_at_long_wavelengths": 1.62, "electronic_permittivity": 2.62, "refractive_index_at_589_nm": 1.64, "refractive_index_at_589_nm_by_polarisation": {"across c": 1.64, "along c": 1.65}, "birefringence_at_long_wavelengths": 0.01, "birefringence_at_589_nm": 0.01, "abbe_number": 43, "onset_of_direct_absorption_at_1_per_μm_eV": 5.54, "onset_above_band_gap_eV": 2.37, "onset_of_direct_absorption_at_10_per_μm_eV": 6.15, "direct_absorption_at_589_nm_per_μm": 0, "efficiency_of_an_ideal_solar_cell_0.5_μm_thick_by_direct_absorption_percent": 1.0}, "measured": ["Measured on Ca12Al14O33 (mayenite, I-43d): refractive index 1.643 (at 589 nm).", "Measured on Ca12Al14O33 (cubic, I-43d): refractive index 1.608 (at 589 nm, may contain some hydroxyl).", "Measured on Ca12Al14O33 (I-43d): refractive index 1.608 (at 589 nm)."], "structure": {"cell": {"a": 12.002, "c": 11.903}, "sites": [["Ca", "4e", 0, 0, 0.3213], ["Ca", "4f", 0, 0.5, 0.5144], ["Ca", "8g", 0.1113, 0.2468, 0.1227], ["Ca", "8g", 0.1352, 0.7543, 0.6232], ["Al", "2a", 0, 0, 0], ["Al", "2c", 0, 0.5, 0.25], ["Al", "8g", 0.0165, 0.7692, 0.8567], ["Al", "8g", 0.0181, 0.7304, 0.3925], ["Al", "8g", 0.1259, 0.2504, 0.6256], ["O", "2b", 0, 0, 0.5], ["O", "8g", 0.0353, 0.192, 0.7232], ["O", "8g", 0.0373, 0.308, 0.5249], ["O", "8g", 0.058, 0.5972, 0.3411], ["O", "8g", 0.0594, 0.8932, 0.9207], ["O", "8g", 0.0675, 0.3181, 0.9364], ["O", "8g", 0.0691, 0.1938, 0.3068], ["O", "8g", 0.1473, 0.7114, 0.816], ["O", "8g", 0.1534, 0.7797, 0.4273]], "relaxed_in": "r²SCAN", "starting_structure": "a calculated one from the Alexandria database"}, "ground_state": {"method": "r²SCAN", "program": "dft", "energy_above_hull_meV_per_atom": 17, "magnetic_order": "none"}, "notes_on_the_results": {"notes": ["Every transition is moved up by 0.90 eV, which makes the least direct gap 3.17 eV, as in HSE06. That is also its band gap.", "The transition across r²SCAN's least direct gap, at Γ, is weak: its Kane energy 2|p|²/m is 0.12 eV, as a mean over polarisations (0.18 across c and 0.00 along c). That is summed over the 2 transitions within about 0.03 eV of the lowest. The first transition at that point whose mean Kane energy is 1 eV or more lies 2.73 eV higher.", "Direct absorption that is under 1 per μm, but can still matter in a thick piece, begins at the least direct gap of 3.17 eV.", "The polarisations' onsets lie close together: their spread, from where one reaches 1 per μm to where all do, is 0.05 eV.", "Up to 10 eV, the mean ε₂, smoothed, has a peak of 1.1 at 6.7 eV.", "Sunlight (AM1.5G) offers 1.2 mA/cm² above the band gap of 3.17 eV, of which a film 500 nm thick on a mirror, with no reflection at its front, absorbs 0.4. With only the radiative loss of a perfect absorber with that gap, a film's efficiency would be 1.0%."]}, "run_times": {"this_property": ["HSE06 single point with band energies (59 atoms, 16 k-points, bands at 2 k-points): 68 s on 32 vCPUs (AMD EPYC).", "r²SCAN single point with independent-particle optics, 2 runs (59 atoms, 3×3×3 k-mesh): 25 s (1 k-point for the optics, 144 empty bands) and 13 min (240 empty bands) on 16 vCPUs.", "Together these used 4.1 vCPU-hours."]}}